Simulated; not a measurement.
{"step": "AlH(CH3)Cl* → Al(CH3)Cl* + H*", "face": "RuAl(100)", "about": "Part of a network of reactions for the thermal atomic layer deposition of RuAl on itself. The slab was cut from the crystal at rev-vdW-DF2's lattice (a = 2.993 Å), and is 8.8 Å thick, with its lowest 57% of atoms held and Al outermost. In rev-vdW-DF2 it had the lowest surface energy of 8 endings of 5 low-index faces that aren't polar, each in its smallest cell, at chemical potentials midway between those of the film's equilibria with its two neighbouring solids. In rev-vdW-DF2's tests of this slab with Cl, CO and an adatom, a finer k-mesh than the energies' moved an energy of adsorption by up to 0.02 eV (0.9%), a wider cell (where the site was the same) by 0.02 eV (0.9%), and more held layers by 0.02 eV (1.2%), where the percentages are of those energies' mean size.", "method": "Plane-wave PAW DFT in our DFT code. rev-vdW-DF2 made the structures and vibrations, from starts that learned potentials proposed, and r²SCAN+rVV10, optB88-vdW and RPBE are single points on those structures. optB88-vdW is close kin to rev-vdW-DF2, so their agreement shows little, and RPBE has no dispersion, so it binds large fragments too weakly. A star marks what is adsorbed. Each fragment is alone in its cell on a clean face, where a film that grows is crowded and rough. Energies are electronic, with no zero-point energy unless they say so. The slab is Al48Ru36, with its lowest 48 atoms held, in a cell of 1.07 nm² by 25 Å, with a dipole correction. Its k-mesh is 2×2 shifted for structures and 3×3 for energies, which are extrapolated from a Gaussian smearing of 0.2 eV. Each energy had a search for lower electronic states. rev-vdW-DF2's also tested for a magnet, and the other methods have spin only where it found one. Wavenumbers are with the slab held still, so by the reduced mass the stretch of a bond to one of its atoms is too low, by up to about half where that atom is much the lighter. Reactants and products are each at their lowest found, and apart, from runs that aren't among those timed here. Free molecules and solids were relaxed in rev-vdW-DF2 too, in cells and meshes of their own, and each method has one cutoff for them and the slab. Atoms count as bonded within 1.22 times the sum of their covalent radii plus 0.1 Å, and hollows of different stacking aren't told apart.", "search": "The learned potential PET-MAD began 18 scans and 40 guesses with the bonds half made, and refined the lowest, which it also tried at 24 other places. Another learned potential climbed from 32 copies of the lowest tops. DFT tried 3 of the lowest paths, and a lower one may exist. Moves between sites and conformers are taken to be faster than the step. One calculator jumped between all these structures, which is the likely cause of any warning on its trajectory's energy.", "known_errors": ["Against 15 barriers of small molecules on Ru, Rh, Ir and NiAl, derived from measurements (three are those of functionals that match molecular beams, one of them RPBE), the mean absolute error was 0.41 eV (46% of the mean size) in rev-vdW-DF2, 0.50 (55%) in r²SCAN+rVV10, 0.35 (39%) in optB88-vdW and 0.16 (18%) in RPBE. On average rev-vdW-DF2 put the 7 from the gas 0.56 eV (77%) too low, the 5 splittings on the surface 0.29 eV (31%) too low and the 3 recombinations 0.28 eV (22%) too high. In rev-vdW-DF2, 29 differences between them of over 0.2 eV (0.87 on average) were 58% off, and 86% had the right sign. So rev-vdW-DF2 missed our pass mark (0.2 eV and 25%, with differences under 50% off and 85% right in sign). RPBE met it. Trends between faces are barely tested. No measured case had a halogen, a precursor or a large ligand, or was on Mo or a silicide.", "In all 26 whole reactions that were checked against tabulated enthalpies (of metal halides, carbonyls and RuO₄), all four methods put the way from the gaseous precursor to the film too far uphill, by a mean 1.6 to 1.9 eV a molecule (47% to 57% of the mean size). Their spread doesn't show this error, and how it's shared among the steps is unknown.", "A random 162 steps were searched again on PET-MAD alone, about three times as hard and from another seed. In rev-vdW-DF2 its top was over 0.1 eV lower (about 14% of a typical barrier) in 24, and that much higher in 11. Only 10 of the lower ones were converged saddles that lead to the products, and those were at most 0.5 eV lower.", "As a test of the program alone, VASP made r²SCAN+rVV10 single points on the same structures for 1099 steps of smaller fragments without spin. Its barriers differed from our DFT code's by a mean 0.004 eV (0.6% of their mean size), and by at most 0.03."], "outcome": "The top is a saddle that was converged on DFT's forces, with a negative curvature along its mode. DFT relaxations from its two sides gave the structures before and after it. Those could stop at 0.05 eV/Å, so either may be a shelf and no true minimum.", "top_above_the_reactants_eV": {"rev-vdW-DF2": 1.04, "r²SCAN+rVV10": 1.25, "optB88-vdW": 0.99, "RPBE": 0.94, "range": "0.31 eV, 29% of their mean size (0.26 eV without RPBE)"}, "top_above_the_free_molecule_eV": {"rev-vdW-DF2": -1.25, "r²SCAN+rVV10": -1.24, "optB88-vdW": -1.3, "RPBE": -0.67, "range": "0.63 eV, 57% of their mean size (0.06 eV without RPBE)", "signs": "agree"}, "reaction_energy_eV": {"rev-vdW-DF2": 0.81, "r²SCAN+rVV10": 1.03, "optB88-vdW": 0.75, "RPBE": 0.7, "range": "0.33 eV, 40% of their mean size (0.28 eV without RPBE)", "signs": "agree"}, "rates": {"about": "By transition-state theory, at kT/h over the highest in free energy of the top and the two sides, with no tunnelling, diffusion or count of equivalent paths. Where two fragments meet, a constant is per site, and is to be multiplied by both coverages. The adsorbate's atoms vibrate harmonically on a rigid slab, with imaginary modes and those under 50 cm⁻¹ raised to that, which understates the entropy of what is loosely bound.", "°C": [200, 300, 400], "forward": {"rev-vdW-DF2_zero_point_change_to_the_top_eV": -0.09, "rev-vdW-DF2_prefactor_over_the_top_at_300_°C_per_s": "2.9e+13", "log10_rate_constant_per_s": {"rev-vdW-DF2": [3.2, 5.1, 6.4], "r²SCAN+rVV10": [1.0, 3.2, 4.8], "optB88-vdW": [3.7, 5.5, 6.7], "RPBE": [4.3, 5.9, 7.1], "range": [3.3, 2.7, 2.3], "range_without_RPBE": [2.7, 2.3, 1.9]}}, "backward": {"rev-vdW-DF2_zero_point_change_to_the_top_eV": -0.05, "rev-vdW-DF2_prefactor_over_the_top_at_300_°C_per_s": "7.5e+12", "log10_rate_constant_per_s": {"rev-vdW-DF2": [10.9, 11.3, 11.5], "r²SCAN+rVV10": [11.0, 11.3, 11.6], "optB88-vdW": [10.8, 11.2, 11.5], "RPBE": [10.8, 11.2, 11.5], "range": [0.2, 0.1, 0.1], "range_without_RPBE": [0.2, 0.1, 0.1]}}, "from_the_gas": {"about": "Of an ideal gas that is trapped at every collision, and then either leaves or takes this step, on 15 sites a nm².", "collisions_per_site_and_s_at_10_Pa": [9100.0, 8300.0, 7600.0], "log10_chance_per_collision": {"rev-vdW-DF2": [0.0, 0.0, 0.0], "r²SCAN+rVV10": [0.0, 0.0, 0.0], "optB88-vdW": [0.0, 0.0, 0.0], "RPBE": [0.0, 0.0, -0.1], "range": [0.0, 0.0, 0.1], "range_without_RPBE": [0.0, 0.0, 0.0]}}}, "in_rev-vdW-DF2": {"apart": {"AlH(CH3)Cl*": "Al to 4 Al and 1 Ru; Cl to 1 Al; H to 1 Al", "Al(CH3)Cl*": "Al to 4 Al and 1 Ru; Cl to 1 Al", "H*": "H to 1 Al"}, "along_the_path": {"before": {"eV_against_the_top_on_the_structures_mesh": -1.04, "parting_Al1–H7_Å": 1.75, "bonded": "Al to 4 Al and 1 Ru; Cl to 1 Al; H to 1 Al"}, "top": {"eV_against_the_top_on_the_structures_mesh": 0.0, "parting_Al1–H7_Å": 3.64, "bonded": "Al to 4 Al and 1 Ru; Cl to 1 Al; H to 1 Al"}, "after": {"eV_against_the_top_on_the_structures_mesh": -0.25, "parting_Al1–H7_Å": 4.75, "bonded": "Al to 4 Al and 1 Ru; Cl to 1 Al; H to 1 Al"}}, "at_the_top": {"bonds_to_the_slab_Å": {"Al1–Ru(s)": [2.42], "Al1–Al(s)": [2.82, 2.86, 2.92, 2.92], "Cl6–Al(s)": [2.44], "H7–Al(s)": [1.75]}, "own_bonds_Å": {"Al1–C2": 1.97, "C2–H3": 1.1, "C2–H4": 1.1, "C2–H5": 1.1, "Al1–Cl6": 2.31}, "bader_charge_e": -0.46, "bader_charges_e": {"Al1": 1.94, "C2": -0.72, "H3": 0.01, "H4": 0.01, "H5": -0.01, "Cl6": -0.89, "H7": -0.79}, "work_function_eV": {"clean": 3.36, "with_it": 3.84}, "d_band_centre_of_the_bonded_atoms_when_clean_eV": -1.24, "largest_move_of_a_slab_atom_Å": 0.64, "wavenumbers_cm-1": "266i 63 74 77 77 152 169 175 245 338 607 621 627 651 1175 1260 1387 1390 2928 2994 3005", "structure_Å": "Al1 0.00 0.00 1.80; C2 0.16 -1.14 3.39; H3 -0.82 -1.25 3.89; H4 0.85 -0.68 4.12; H5 0.54 -2.15 3.16; Cl6 -0.48 2.10 2.64; H7 3.58 -0.62 1.58; Ru(s) -0.01 0.00 -0.62; Al(s) -0.52 2.27 0.21; Al(s) -2.30 -0.46 0.06; Al(s) 0.43 -2.28 0.03; Al(s) 2.31 0.37 0.15; Al(s) 4.41 -1.22 0.16"}}, "notes": ["No barrier was sought between the gas and its adsorbed state."], "run_times": ["a search for a fragment's poses with the learned potential PET-MAD (91 atoms): 409 s on 16 vCPUs (AMD EPYC).", "a search for a step's saddles with the learned potential PET-MAD (91 atoms): 1,752 s on 16 vCPUs (AMD EPYC).", "rev-vdW-DF2 search for a saddle and its ends in our DFT code, with the learned potential PET-MAD choosing the steps, 2 runs (91 atoms): 498 to 957 s each on 16 vCPUs (AMD EPYC).", "rev-vdW-DF2 relaxation of a slab in our DFT code (84 atoms): 28 s on 16 vCPUs (AMD EPYC).", "rev-vdW-DF2 single point on a slab in our DFT code, with a search for lower electronic states, 3 runs (84 to 91 atoms): 19 to 291 s each on 16 vCPUs (AMD EPYC).", "r²SCAN+rVV10 single point on a slab in our DFT code, with a search for lower electronic states, 2 runs (84 to 91 atoms): 89 to 169 s each on 16 vCPUs (AMD EPYC).", "optB88-vdW single point on a slab in our DFT code, with a search for lower electronic states, 2 runs (84 to 91 atoms): 42 to 65 s each on 16 vCPUs (AMD EPYC).", "RPBE single point on a slab in our DFT code, with a search for lower electronic states, 2 runs (84 to 91 atoms): 21 to 54 s each on 16 vCPUs (AMD EPYC).", "searches for saddles and their ends with a learned potential, and not DFT (91 atoms): 28 s on one shared H100.", "rev-vdW-DF2 force constants of an adsorbate by finite differences in our DFT code, 2 runs (91 atoms): 268 to 394 s each on 16 vCPUs (AMD EPYC)."]}